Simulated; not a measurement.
{"material": "amorphous SiO₂/largely crystalline HfO₂ with an oxide layer of 50% B and 50% In", "family": "dipole layers between amorphous silica and largely crystalline hafnia", "design": {"dopant": "B", "codopant": "In", "share": 50}, "added_cations_1e14_per_cm2": {"B": 3.63, "In": 3.63}, "method": "Learned potentials made this structure. NEP89 quenched the two films, and PET-MAD relaxed them, and then, with every mass set to 25 u, melted the middle of the stack at 5000 K, held it at 3200 K for 4.5 ps, cooled it to 1400 K in 9 ps and then to 100 K, and relaxed it. r²SCAN at 500 eV (PAW, Γ point, dipole correction) then relaxed it for up to 12 steps, towards 0.12 eV/Å. Atoms tagged 0 stayed where the potentials put them, and those tagged 2 moved as one body. The undoped stacks' and crystalline oxides' values were calculated beforehand in the DFT code, with the same PAW files. A threshold shift is the vacuum step of a blank, which is the same stack with a layer of HfO₂, less this stack's.", "check_against_measurements": "This method missed its check: for six elements, differences between mean shifts were 0.32 V off, where 0.25 was allowed and predicting no change gives 0.44. That supports a large change's direction, and not its size. The other quantities are unchecked. No measured shift was compared for B. No measured shift was compared for In.", "limits": "There is no silicon channel, gate metal or fixed charge, and the layer was put at the interface by hand. The potentials have no explicit long-range electrostatics. PET-MAD's energies favour large dipoles more than r²SCAN's do, so it probably exaggerates differences between layers. The slab's free faces can set its gap. The melt's height is fixed by an assumed volume for each oxide, which the added thickness mostly repeats.", "note": "This is one small glass. Its step scatters from glass to glass by 0.6 to 1.2 V, depending on the layer, so only the mean of many is a prediction. A state's shares are as the DFT code divides it among the atoms, and another division would give other shares.", "zero_of_the_shifts": "The blank only adds HfO₂ to HfO₂, which should shift nothing, yet its vacuum step lies 0.26 ± 0.05 V from that of the stack with no layer, for an unknown cause. So the zero of these shifts is unsure by about that much, and those from the blank were mostly more negative than the measured ones. This layer's mean shift is negative from the blank and positive from the stack with no layer, so the calculation doesn't show which way it moves a threshold.", "threshold_shift_of_all_cells_V": {"mean": -0.071, "standard_error": 0.074, "cells": 126, "mean_from_the_stack_with_no_layer": 0.189}, "r2SCAN": {"vacuum_step_hafnia_less_silica_eV": -1.195, "slab_gap_eV": 3.08, "highest_filled_state_shares": {"O": 0.94, "Si": 0.02, "Hf": 0.04, "B": 0.0, "In": 0.0}, "lowest_empty_state_shares": {"O": 0.52, "Si": 0.03, "Hf": 0.01, "B": 0.01, "In": 0.43}, "threshold_shift_V": 0.05, "largest_force_left_eV_per_angstrom": 0.102, "dopants": {"B": {"effective_coordination_number": 2.92, "oxygen_bond_angstrom": 1.377, "share_of_its_oxygens_on_Si": 0.17, "share_of_its_oxygens_on_Hf": 0.58}, "In": {"effective_coordination_number": 4.91, "oxygen_bond_angstrom": 2.128, "share_of_its_oxygens_on_Si": 0.53, "share_of_its_oxygens_on_Hf": 0.4}}, "Si_O_Si_bridges": 42, "oxygens_on_one_Si": 12, "O_O_bonds": 0}, "structure_from_the_learned_potentials": {"cell_angstrom": [10.5, 10.5, 29.0], "elements": "O O O O O O O O O Si O O Si Si O Si Si Si O O O O O O O Si O O O O O Si O O O O O O O O O O Si Si Si O Si O O O Si O O O Si Si O O Si Si Si O Si O Si Si O O Si O Si Si O Hf O O Hf Hf Hf O O Hf Hf O O O O Hf O O O O Hf Hf Hf Hf Hf O O O O Hf Hf O O O Hf O Hf O O O Hf Hf O O Hf O O Hf O Hf O O O Hf Hf O O O O O O Hf O O O O O O O O O O B O O In B O In O O O O O O In O B O O B In", "tags": "01101110110101000101001000100111001000011100110111111101000100000100111121112212122111121122111111222112222212221121222222121221111122122212111111111111111111111111", "positions_angstrom": [[2.528, 2.356, 7.858], [2.409, 7.584, 11.07], [9.745, 0.695, 10.601], [9.384, 2.866, 5.585], [1.771, 3.639, 15.65], [1.394, 4.552, 11.781], [8.834, 8.754, 10.6], [5.701, 1.542, 8.243], [4.573, 1.726, 10.52], [2.297, 8.452, 9.723], [9.777, 0.232, 5.854], [9.638, 6.22, 12.48], [1.121, 2.605, 8.632], [9.813, 1.079, 12.2], [4.651, 5.591, 5.315], [5.046, 5.304, 8.469], [5.757, 1.38, 6.63], [9.899, 9.762, 9.865], [10.267, 6.33, 7.67], [8.324, 1.637, 12.592], [6.161, 8.542, 7.972], [0.676, 4.146, 8.475], [8.419, 7.446, 15.215], [8.3, 8.687, 6.303], [2.06, 7.514, 8.455], [2.782, 2.344, 6.239], [4.412, 0.419, 12.876], [6.246, 7.569, 5.529], [6.214, 5.723, 7.437], [7.497, 8.717, 12.902], [1.008, 9.422, 9.901], [8.661, 5.522, 11.428], [2.756, 3.814, 5.551], [6.211, 10.37, 6.156], [7.106, 2.323, 10.353], [10.495, 1.789, 7.79], [9.468, 9.701, 8.309], [2.093, 6.323, 6.146], [4.251, 1.66, 6.017], [3.82, 9.068, 9.423], [1.465, 2.354, 10.185], [2.583, 8.318, 15.938], [6.706, 8.83, 6.475], [8.045, 3.649, 6.171], [3.697, 10.317, 14.2], [7.968, 4.176, 12.026], [3.29, 5.213, 6.134], [4.796, 0.47, 17.749], [0.424, 2.227, 12.537], [4.863, 6.652, 9.392], [4.454, 1.88, 12.125], [5.418, 4.012, 9.354], [10.309, 10.305, 13.016], [5.193, 7.034, 13.768], [1.117, 7.121, 7.184], [7.316, 2.714, 11.925], [1.428, 1.684, 5.59], [7.371, 4.934, 5.343], [9.78, 4.975, 8.436], [1.597, 2.992, 11.69], [6.162, 5.963, 5.832], [6.855, 2.518, 6.194], [9.676, 9.382, 6.738], [8.59, 4.231, 7.611], [10.389, 1.69, 6.158], [5.238, 8.249, 9.276], [3.717, 4.89, 7.664], [0.492, 8.458, 6.493], [5.55, 5.936, 16.435], [9.271, 5.224, 9.942], [5.691, 2.421, 9.575], [7.515, 8.194, 11.377], [3.616, 9.064, 23.685], [1.139, 1.809, 15.649], [9.087, 3.078, 17.828], [2.599, 0.754, 14.866], [1.867, 2.663, 23.255], [1.868, 7.912, 23.253], [2.02, 1.172, 19.462], [7.119, 6.623, 23.622], [3.287, 2.755, 19.244], [3.616, 5.248, 22.154], [5.367, 7.911, 23.253], [8.734, 5.804, 17.719], [6.559, 10.266, 19.81], [3.094, 6.098, 13.471], [10.278, 9.103, 16.216], [0.121, 10.498, 22.154], [10.033, 7.881, 18.473], [5.014, 8.457, 19.021], [0.115, 3.814, 23.678], [5.366, 9.378, 21.865], [9.187, 1.916, 19.427], [5.249, 1.439, 19.403], [0.218, 9.737, 18.02], [9.82, 7.025, 16.463], [5.392, 6.445, 19.595], [5.524, 7.58, 16.577], [0.118, 6.624, 23.621], [3.618, 1.374, 23.627], [1.868, 4.127, 21.863], [3.984, 9.234, 17.258], [8.193, 1.218, 16.302], [8.87, 9.382, 21.861], [1.869, 1.401, 21.673], [8.87, 6.653, 21.667], [8.867, 2.661, 23.248], [0.118, 9.065, 23.679], [7.352, 4.054, 17.688], [7.114, 3.812, 23.674], [5.364, 1.399, 21.667], [7.118, 1.372, 23.618], [8.944, 6.572, 19.56], [1.87, 4.39, 19.436], [5.367, 6.65, 21.67], [7.162, 7.915, 19.603], [5.366, 2.662, 23.248], [8.867, 4.13, 21.86], [8.873, 1.402, 21.665], [0.117, 5.247, 22.153], [1.87, 6.649, 21.67], [7.118, 10.496, 22.152], [8.925, 0.427, 18.046], [3.617, 3.815, 23.681], [0.47, 5.579, 15.566], [7.116, 5.247, 22.153], [3.617, 10.497, 22.159], [0.082, 5.422, 20.033], [7.045, 2.498, 19.345], [5.36, 5.294, 17.945], [3.609, 5.48, 20.02], [3.697, 0.294, 20.144], [1.87, 9.376, 21.861], [8.869, 7.914, 23.25], [1.562, 4.991, 17.603], [3.617, 6.622, 23.625], [0.118, 1.373, 23.625], [5.365, 4.129, 21.859], [0.136, 0.221, 19.948], [7.118, 9.063, 23.678], [7.702, 10.124, 15.273], [6.883, 5.192, 16.016], [9.748, 1.735, 15.254], [7.153, 5.38, 19.942], [4.168, 6.176, 14.283], [7.441, 6.591, 11.196], [1.102, 1.206, 17.512], [3.98, 7.65, 12.221], [6.291, 8.968, 19.476], [6.027, 8.621, 10.686], [0.963, 5.858, 13.282], [4.28, 5.556, 15.473], [6.791, 2.537, 16.556], [0.605, 2.779, 19.681], [2.241, 9.628, 18.283], [3.038, 2.597, 12.393], [4.774, 9.792, 15.285], [9.347, 9.059, 14.189], [2.889, 8.96, 13.657], [1.288, 4.73, 16.293], [5.819, 2.645, 12.619], [0.879, 7.787, 14.272], [2.072, 8.314, 14.697], [6.489, 8.476, 14.847]]}, "structure_after_r2SCAN": {"cell_angstrom": [10.5, 10.5, 29.0], "elements": "O O O O O O O O O Si O O Si Si O Si Si Si O O O O O O O Si O O O O O Si O O O O O O O O O O Si Si Si O Si O O O Si O O O Si Si O O Si Si Si O Si O Si Si O O Si O Si Si O Hf O O Hf Hf Hf O O Hf Hf O O O O Hf O O O O Hf Hf Hf Hf Hf O O O O Hf Hf O O O Hf O Hf O O O Hf Hf O O Hf O O Hf O Hf O O O Hf Hf O O O O O O Hf O O O O O O O O O O B O O In B O In O O O O O O In O B O O B In", "tags": "01101110110101000101001000100111001000011100110111111101000100000100111121112212122111121122111111222112222212221121222222121221111122122212111111111111111111111111", "positions_angstrom": [[2.528, 2.356, 7.858], [2.444, 7.514, 11.061], [9.718, 0.681, 10.555], [9.384, 2.866, 5.585], [1.87, 3.431, 15.518], [1.39, 4.426, 11.716], [8.816, 8.706, 10.544], [5.701, 1.542, 8.243], [4.621, 1.714, 10.517], [2.294, 8.419, 9.746], [9.777, 0.232, 5.854], [9.711, 6.232, 12.417], [1.121, 2.605, 8.632], [9.818, 0.993, 12.168], [4.651, 5.591, 5.315], [5.046, 5.304, 8.469], [5.757, 1.38, 6.63], [9.897, 9.732, 9.862], [10.267, 6.33, 7.67], [8.348, 1.59, 12.578], [6.161, 8.542, 7.972], [0.676, 4.146, 8.475], [8.568, 7.218, 15.109], [8.3, 8.687, 6.303], [2.06, 7.514, 8.455], [2.782, 2.344, 6.239], [4.563, 0.376, 12.841], [6.246, 7.569, 5.529], [6.214, 5.723, 7.437], [7.551, 8.627, 12.866], [0.997, 9.374, 9.936], [8.695, 5.499, 11.426], [2.756, 3.814, 5.551], [6.211, 10.37, 6.156], [7.147, 2.347, 10.338], [10.495, 1.789, 7.79], [9.468, 9.701, 8.309], [2.093, 6.323, 6.146], [4.251, 1.66, 6.017], [3.813, 9.058, 9.429], [1.474, 2.27, 10.163], [2.75, 8.119, 15.792], [6.706, 8.83, 6.475], [8.045, 3.649, 6.171], [3.885, 10.159, 14.117], [8.058, 4.142, 12.054], [3.29, 5.213, 6.134], [4.983, 0.23, 17.617], [0.479, 2.085, 12.532], [4.856, 6.649, 9.394], [4.517, 1.844, 12.123], [5.424, 4.015, 9.355], [10.292, 10.143, 12.856], [5.326, 6.823, 13.655], [1.117, 7.121, 7.184], [7.364, 2.7, 11.92], [1.428, 1.684, 5.59], [7.371, 4.934, 5.343], [9.78, 4.975, 8.436], [1.628, 2.869, 11.675], [6.162, 5.963, 5.832], [6.855, 2.518, 6.194], [9.676, 9.382, 6.738], [8.59, 4.231, 7.611], [10.389, 1.69, 6.158], [5.23, 8.251, 9.266], [3.717, 4.89, 7.664], [0.492, 8.458, 6.493], [5.683, 5.667, 16.287], [9.273, 5.206, 9.934], [5.722, 2.427, 9.573], [7.53, 8.133, 11.342], [3.812, 8.814, 23.527], [1.274, 1.596, 15.528], [9.25, 2.814, 17.652], [2.757, 0.525, 14.83], [2.062, 2.413, 23.097], [2.063, 7.662, 23.094], [2.21, 0.939, 19.312], [7.314, 6.373, 23.463], [3.475, 2.519, 19.09], [3.812, 4.998, 21.996], [5.563, 7.662, 23.095], [8.925, 5.55, 17.573], [6.748, 10.026, 19.665], [3.233, 5.899, 13.324], [10.443, 8.872, 16.103], [0.316, 10.249, 21.996], [10.215, 7.642, 18.356], [5.197, 8.23, 18.885], [0.31, 3.564, 23.52], [5.561, 9.129, 21.707], [9.382, 1.685, 19.283], [5.429, 1.211, 19.262], [0.38, 9.499, 17.901], [9.977, 6.809, 16.346], [5.581, 6.206, 19.435], [5.642, 7.309, 16.465], [0.313, 6.374, 23.463], [3.814, 1.124, 23.469], [2.063, 3.878, 21.705], [4.15, 9.011, 17.137], [8.345, 0.985, 16.221], [9.065, 9.133, 21.703], [2.065, 1.151, 21.515], [9.066, 6.404, 21.509], [9.062, 2.411, 23.09], [0.314, 8.816, 23.521], [7.523, 3.82, 17.524], [7.31, 3.562, 23.516], [5.559, 1.15, 21.509], [7.314, 1.123, 23.46], [9.13, 6.323, 19.411], [2.058, 4.168, 19.28], [5.562, 6.401, 21.511], [7.348, 7.674, 19.439], [5.561, 2.412, 23.09], [9.062, 3.881, 21.702], [9.068, 1.153, 21.507], [0.312, 4.998, 21.995], [2.065, 6.4, 21.511], [7.313, 10.246, 21.994], [9.101, 0.178, 17.944], [3.813, 3.565, 23.522], [0.683, 5.443, 15.408], [7.312, 4.998, 21.994], [3.813, 10.247, 22.0], [0.272, 5.182, 19.878], [7.239, 2.264, 19.203], [5.525, 5.024, 17.799], [3.804, 5.235, 19.865], [3.887, 0.06, 19.993], [2.066, 9.126, 21.703], [9.064, 7.664, 23.091], [1.758, 4.81, 17.452], [3.812, 6.373, 23.466], [0.313, 1.123, 23.466], [5.56, 3.879, 21.7], [0.328, -0.01, 19.811], [7.313, 8.814, 23.52], [7.85, 9.86, 15.267], [7.036, 4.964, 15.858], [9.895, 1.416, 15.134], [7.334, 5.142, 19.79], [4.309, 5.953, 14.144], [7.444, 6.529, 11.178], [1.241, 0.987, 17.381], [4.118, 7.457, 12.091], [6.475, 8.73, 19.332], [6.018, 8.561, 10.694], [1.07, 5.797, 13.152], [4.417, 5.298, 15.321], [6.937, 2.315, 16.412], [0.792, 2.557, 19.528], [2.416, 9.43, 18.149], [3.067, 2.5, 12.39], [4.958, 9.592, 15.182], [9.479, 8.864, 14.103], [3.103, 8.814, 13.524], [1.462, 4.557, 16.145], [5.86, 2.659, 12.597], [1.055, 7.697, 14.089], [2.255, 8.171, 14.548], [6.628, 8.229, 14.772]]}, "run_times": ["melt and quench of 2 cells with the learned potential PET-MAD, 64 runs (164 atoms): 2,041 to 6,182 s each on 4 vCPUs (AMD EPYC, Intel Xeon).", "r²SCAN relaxation, 128 runs (164 atoms): 115 to 1,090 s each on 16 vCPUs (AMD EPYC, Intel Xeon).", "HSE06 single point, 4 runs (164 atoms): 442 to 849 s each on 16 vCPUs (AMD EPYC, Intel Xeon)."]}